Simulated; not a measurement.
{"material": "amorphous SiO₂/largely crystalline HfO₂ with an oxide layer of 50% Ca and 50% Nb, at 3.6×10¹⁴ cations/cm²", "family": "thinner and thicker dipole layers between amorphous silica and largely crystalline hafnia", "design": {"dopant": "Ca", "codopant": "Nb", "share": 50, "cations": 4}, "added_cations_1e14_per_cm2": {"Ca": 1.81, "Nb": 1.81}, "method": "Learned potentials made this structure. NEP89 quenched the two films, and PET-MAD relaxed them, and then, with every mass set to 25 u, melted the middle of the stack at 5000 K, held it at 3200 K for 4.5 ps, cooled it to 1400 K in 9 ps and then to 100 K, and relaxed it. r²SCAN at 500 eV (PAW, Γ point, dipole correction) then relaxed it for up to 12 steps, towards 0.12 eV/Å. Atoms tagged 0 stayed where the potentials put them, and those tagged 2 moved as one body. The undoped stacks' and crystalline oxides' values were calculated beforehand in the DFT code, with the same PAW files. A threshold shift is the vacuum step of a blank, which is the same stack with a layer of HfO₂, less this stack's. The blank's layer has as many cations as this one. What HSE06 adds to the blank is taken from a blank with eight. No cell was tested for whether bonds still join the silica to the hafnia.", "check_against_measurements": "At this dose the method failed its check. With La, Al and Y, mean shifts from the blank were 0.165 V off, where predicting no shift gives 0.166, though the three came out in the measured order. From the stack with no layer, which wasn't the check's zero, they were 0.05 V off. The measured values were interpolated or scaled from other doses, and the other elements and quantities are unchecked at this one. No measured shift was compared for Ca. No measured shift was compared for Nb.", "limits": "There is no silicon channel, gate metal or fixed charge, and the layer was put at the interface by hand. The potentials have no explicit long-range electrostatics. PET-MAD's energies favour large dipoles more than r²SCAN's do, so it probably exaggerates differences between layers. The slab's free faces can set its gap. The melt's height is fixed by an assumed volume for each oxide, which the added thickness mostly repeats.", "note": "This is one small glass. Its step scatters from glass to glass by 0.6 to 1.2 V, depending on the layer, so only the mean of many is a prediction. A state's shares are as the DFT code divides it among the atoms, and another division would give other shares.", "zero_of_the_shifts": "The blank only adds HfO₂ to HfO₂, which should shift nothing, yet its vacuum step lies 0.21 ± 0.05 V from that of the stack with no layer, for an unknown cause. So the zero of these shifts is unsure by about that much, and those from the blank were mostly more negative than the measured ones.", "threshold_shift_of_all_cells_V": {"mean": -0.224, "standard_error": 0.067, "cells": 128, "mean_from_the_stack_with_no_layer": -0.011}, "r2SCAN": {"vacuum_step_hafnia_less_silica_eV": -0.843, "slab_gap_eV": 3.391, "highest_filled_state_shares": {"O": 0.94, "Si": 0.0, "Hf": 0.04, "Nb": 0.01, "Ca": 0.01}, "lowest_empty_state_shares": {"O": 0.33, "Si": 0.0, "Hf": 0.08, "Nb": 0.58, "Ca": 0.0}, "threshold_shift_V": -0.512, "largest_force_left_eV_per_angstrom": 0.106, "dopants": {"Ca": {"effective_coordination_number": 4.55, "oxygen_bond_angstrom": 2.362, "share_of_its_oxygens_on_Si": 0.5, "share_of_its_oxygens_on_Hf": 0.5}, "Nb": {"effective_coordination_number": 4.17, "oxygen_bond_angstrom": 1.893, "share_of_its_oxygens_on_Si": 0.11, "share_of_its_oxygens_on_Hf": 0.78}}, "Si_O_Si_bridges": 43, "oxygens_on_one_Si": 10, "O_O_bonds": 0}, "structure_from_the_learned_potentials": {"cell_angstrom": [10.5, 10.5, 28.0], "elements": "O O O O O O Si Si O Si Si O Si Si O O O Si O O O O O Si O Si O O O O O O Si O O Si Si Si O Si O O O O Si O O O Si O O Si Si Si O Si O O O Si O Si O O O Si O O O Si O O O Hf O Hf O O Hf O O O O O Hf Hf O O O O O O Hf O Hf O O O O Hf O O O O O O Hf Hf Hf Hf O O Hf O O O Hf Hf O O O Hf O O O Hf Hf Hf O Hf O O O Hf Hf O O Hf O O O O O Hf Nb O Ca Ca O Nb O O O O O", "tags": "01001011010111000000111110000110010111011001010100001110001000111111111121122112221212221211211211112221111212112222212221212222212112111211211111111111111", "positions_angstrom": [[6.141, 8.973, 7.414], [8.828, 3.536, 13.547], [9.391, 1.949, 9.174], [10.166, 5.298, 6.368], [1.54, 8.009, 9.898], [6.963, 2.756, 8.527], [8.344, 3.22, 9.312], [1.492, 9.382, 12.507], [1.742, 6.793, 5.596], [3.152, 8.334, 10.264], [8.683, 5.002, 6.974], [8.849, 0.534, 11.274], [7.68, 3.532, 12.423], [1.273, 0.004, 15.362], [5.403, 3.307, 6.569], [3.148, 7.397, 7.773], [1.824, 9.548, 8.097], [3.17, 6.574, 6.368], [3.683, 3.306, 8.547], [4.172, 9.455, 9.163], [4.89, 9.661, 14.002], [8.731, 0.886, 14.018], [8.48, 7.024, 11.994], [3.326, 3.545, 10.089], [3.974, 6.95, 10.322], [0.199, 6.823, 6.118], [8.494, 9.266, 6.69], [4.538, 7.1, 5.64], [6.724, 8.22, 5.119], [3.029, 2.083, 10.72], [0.947, 2.926, 12.177], [7.877, 6.436, 6.753], [0.592, 8.653, 8.684], [1.996, 4.464, 10.359], [10.077, 9.801, 9.167], [9.02, 0.428, 9.671], [9.943, 6.907, 12.677], [6.299, 8.96, 13.765], [7.638, 0.006, 8.928], [6.984, 6.429, 12.15], [1.706, 6.745, 14.649], [3.407, 5.007, 6.62], [8.854, 4.558, 8.548], [0.218, 5.663, 11.929], [5.357, 8.448, 6.057], [6.956, 2.039, 12.497], [4.016, 9.436, 6.399], [2.401, 0.265, 16.553], [8.147, 7.855, 5.908], [7.968, 3.675, 6.289], [6.979, 1.038, 6.581], [7.304, 10.127, 7.402], [2.059, 1.692, 11.949], [5.078, 5.79, 10.003], [7.132, 9.809, 12.67], [4.506, 4.257, 7.535], [0.11, 7.644, 7.52], [5.345, 5.358, 8.449], [6.054, 7.435, 13.072], [3.329, 9.028, 7.848], [9.567, 7.525, 5.14], [6.842, 2.643, 6.917], [8.163, 3.618, 10.863], [1.907, 9.715, 14.046], [2.906, 8.79, 11.836], [7.942, 0.696, 12.625], [4.557, 4.413, 10.722], [0.34, 4.062, 15.188], [6.433, 6.359, 10.627], [1.363, 4.544, 11.852], [0.28, 8.312, 12.447], [1.26, 0.299, 11.736], [10.385, 3.511, 22.879], [3.559, 8.901, 17.495], [10.238, 7.801, 19.376], [10.383, 10.201, 21.354], [5.134, 9.083, 21.067], [5.104, 4.724, 17.334], [5.01, 6.248, 18.776], [5.133, 6.361, 20.868], [5.134, 3.831, 21.058], [6.881, 3.512, 22.877], [6.699, 2.505, 18.565], [8.633, 9.086, 21.061], [5.176, 1.097, 18.802], [6.883, 4.95, 21.348], [10.386, 6.317, 22.819], [10.381, 1.068, 22.831], [3.625, 2.296, 18.62], [1.632, 9.081, 21.062], [10.423, 5.207, 19.245], [3.35, 5.014, 19.259], [1.632, 7.609, 22.451], [1.299, 2.723, 17.844], [2.918, 3.914, 17.582], [8.634, 3.836, 21.065], [10.247, 6.963, 17.063], [3.399, 3.174, 15.715], [6.908, 5.405, 19.23], [6.83, 9.208, 17.057], [5.141, 1.11, 20.87], [8.633, 6.364, 20.865], [3.38, 8.757, 22.881], [6.909, 10.474, 19.217], [3.795, 7.833, 16.003], [10.374, 0.279, 18.979], [9.345, 2.43, 15.114], [1.633, 2.362, 22.456], [8.793, 6.264, 18.718], [5.133, 7.61, 22.454], [1.816, 5.533, 17.102], [6.607, 2.91, 15.603], [10.386, 4.948, 21.348], [3.384, 6.314, 22.823], [1.638, 6.358, 20.865], [10.382, 8.758, 22.878], [3.383, 10.195, 21.353], [10.006, 9.012, 17.697], [6.883, 6.318, 22.822], [6.884, 8.759, 22.88], [8.634, 1.116, 20.87], [1.832, 1.043, 18.588], [1.635, 3.829, 21.061], [8.826, 2.566, 17.084], [3.385, 3.509, 22.878], [3.384, 4.947, 21.348], [8.632, 7.614, 22.45], [5.135, 2.364, 22.452], [3.386, 1.067, 22.822], [8.487, 1.295, 18.63], [1.629, 1.109, 20.873], [8.16, 8.024, 17.934], [5.54, 8.019, 18.014], [6.884, 10.201, 21.355], [2.028, 3.222, 14.376], [1.547, 8.732, 17.903], [3.346, 7.46, 18.947], [8.634, 2.363, 22.456], [3.487, 10.364, 19.218], [0.756, 1.538, 14.93], [6.888, 1.069, 22.83], [2.953, 1.734, 13.307], [5.182, 0.057, 17.037], [1.412, 6.768, 18.784], [6.856, 3.872, 17.114], [0.044, 9.655, 15.863], [3.656, 7.646, 13.936], [4.722, 1.229, 14.938], [9.638, 6.559, 14.219], [0.421, 6.004, 15.569], [2.446, 4.703, 13.048], [6.84, 4.907, 12.72], [8.456, 10.451, 17.204], [7.064, 8.75, 15.17], [8.152, 5.174, 16.957]]}, "structure_after_r2SCAN": {"cell_angstrom": [10.5, 10.5, 28.0], "elements": "O O O O O O Si Si O Si Si O Si Si O O O Si O O O O O Si O Si O O O O O O Si O O Si Si Si O Si O O O O Si O O O Si O O Si Si Si O Si O O O Si O Si O O O Si O O O Si O O O Hf O Hf O O Hf O O O O O Hf Hf O O O O O O Hf O Hf O O O O Hf O O O O O O Hf Hf Hf Hf O O Hf O O O Hf Hf O O O Hf O O O Hf Hf Hf O Hf O O O Hf Hf O O Hf O O O O O Hf Nb O Ca Ca O Nb O O O O O", "tags": "01001011010111000000111110000110010111011001010100001110001000111111111121122112221212221211211211112221111212112222212221212222212112111211211111111111111", "positions_angstrom": [[6.141, 8.973, 7.414], [9.058, 3.428, 13.468], [9.391, 1.949, 9.174], [10.166, 5.298, 6.368], [1.574, 7.997, 9.883], [6.963, 2.756, 8.527], [8.347, 3.21, 9.31], [1.628, 9.26, 12.536], [1.742, 6.793, 5.596], [3.204, 8.275, 10.245], [8.683, 5.002, 6.974], [8.946, 0.529, 11.259], [7.815, 3.42, 12.462], [1.542, -0.171, 15.38], [5.403, 3.307, 6.569], [3.148, 7.397, 7.773], [1.824, 9.548, 8.097], [3.17, 6.574, 6.368], [3.683, 3.306, 8.547], [4.172, 9.455, 9.163], [5.157, 9.561, 14.005], [8.999, 0.77, 14.004], [8.644, 6.836, 12.046], [3.406, 3.469, 10.111], [4.059, 6.907, 10.294], [0.199, 6.823, 6.118], [8.494, 9.266, 6.69], [4.538, 7.1, 5.64], [6.724, 8.22, 5.119], [3.138, 1.981, 10.691], [1.1, 2.77, 12.226], [7.877, 6.436, 6.753], [0.592, 8.653, 8.684], [2.091, 4.372, 10.439], [10.077, 9.801, 9.167], [9.032, 0.429, 9.662], [10.104, 6.775, 12.754], [6.552, 8.827, 13.785], [7.638, 0.006, 8.928], [7.13, 6.284, 12.184], [1.953, 6.669, 14.609], [3.407, 5.007, 6.62], [8.854, 4.558, 8.548], [0.408, 5.549, 12.026], [5.357, 8.448, 6.057], [7.094, 1.919, 12.617], [4.016, 9.436, 6.399], [2.694, 0.048, 16.56], [8.147, 7.855, 5.908], [7.968, 3.675, 6.289], [6.979, 1.038, 6.581], [7.304, 10.127, 7.402], [2.207, 1.553, 11.942], [5.152, 5.729, 10.028], [7.379, 9.683, 12.685], [4.506, 4.257, 7.535], [0.11, 7.644, 7.52], [5.345, 5.358, 8.449], [6.246, 7.324, 13.097], [3.329, 9.028, 7.848], [9.567, 7.525, 5.14], [6.842, 2.643, 6.917], [8.155, 3.544, 10.867], [2.162, 9.588, 14.033], [3.018, 8.678, 11.825], [8.136, 0.598, 12.662], [4.651, 4.336, 10.724], [0.581, 3.878, 15.132], [6.525, 6.241, 10.675], [1.511, 4.393, 11.954], [0.406, 8.201, 12.509], [1.38, 0.17, 11.754], [10.829, 3.248, 22.821], [3.969, 8.671, 17.428], [10.699, 7.547, 19.362], [10.827, 9.939, 21.296], [5.578, 8.82, 21.008], [5.569, 4.502, 17.25], [5.446, 6.027, 18.715], [5.577, 6.098, 20.809], [5.578, 3.569, 20.999], [7.325, 3.249, 22.818], [7.114, 2.27, 18.529], [9.077, 8.824, 21.003], [5.601, 0.863, 18.751], [7.327, 4.687, 21.289], [10.83, 6.055, 22.761], [10.825, 0.805, 22.772], [4.07, 2.083, 18.553], [2.076, 8.819, 21.004], [10.855, 4.944, 19.184], [3.787, 4.786, 19.181], [2.076, 7.346, 22.393], [1.74, 2.536, 17.799], [3.362, 3.694, 17.507], [9.078, 3.574, 21.007], [10.642, 6.715, 17.071], [3.783, 2.922, 15.643], [7.354, 5.124, 19.145], [7.253, 9.027, 17.062], [5.585, 0.848, 20.812], [9.077, 6.101, 20.806], [3.824, 8.495, 22.823], [7.326, 10.227, 19.153], [4.252, 7.586, 15.95], [10.827, 0.04, 18.942], [9.521, 2.349, 15.108], [2.077, 2.1, 22.397], [9.248, 6.049, 18.688], [5.577, 7.348, 22.396], [2.235, 5.28, 16.983], [7.287, 2.708, 15.573], [10.83, 4.685, 21.29], [3.828, 6.052, 22.765], [2.082, 6.096, 20.807], [10.826, 8.496, 22.82], [3.827, 9.933, 21.295], [10.437, 8.789, 17.7], [7.327, 6.055, 22.764], [7.328, 8.497, 22.821], [9.078, 0.853, 20.812], [2.272, 0.867, 18.561], [2.079, 3.566, 21.003], [9.294, 2.431, 17.172], [3.829, 3.246, 22.82], [3.828, 4.685, 21.29], [9.076, 7.351, 22.391], [5.579, 2.101, 22.394], [3.83, 0.804, 22.764], [8.928, 1.086, 18.603], [2.073, 0.846, 20.814], [8.597, 7.816, 17.903], [5.97, 7.799, 17.98], [7.328, 9.939, 21.296], [2.288, 2.975, 14.421], [1.971, 8.395, 17.8], [3.791, 7.225, 18.895], [9.078, 2.101, 22.398], [3.911, 10.129, 19.154], [0.986, 1.349, 14.995], [7.332, 0.806, 22.772], [3.16, 1.562, 13.257], [5.588, -0.138, 16.973], [1.865, 6.499, 18.72], [7.343, 3.694, 17.138], [0.378, 9.374, 15.844], [3.884, 7.576, 13.901], [5.181, 1.142, 14.82], [9.859, 6.41, 14.301], [0.744, 5.819, 15.535], [2.629, 4.502, 13.119], [6.956, 4.778, 12.786], [8.881, 10.278, 17.169], [7.371, 8.616, 15.151], [8.614, 4.98, 16.898]]}, "run_times": ["melt and quench of 2 cells with the learned potential PET-MAD, 64 runs (155 atoms): 2,238 to 5,243 s each on 4 vCPUs (AMD EPYC, Intel Xeon).", "r²SCAN relaxation, 128 runs (155 atoms): 98 to 640 s each on 16 vCPUs (AMD EPYC, Intel Xeon).", "HSE06 single point, 4 runs (155 atoms): 400 to 647 s each on 16 vCPUs (AMD EPYC)."]}